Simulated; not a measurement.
{"title": "H₂O adding across the Si–N back bond (to *NH) of (*N)₂(*NH)SiF, on β-Si₃N₄(0001) with 6.0 NH₂ and 6.0 NH per nm² (strained by +2%)", "sort": "addition across a back bond", "process": "chemical etching, by neutral molecules or atoms in a vacuum, with no ions, light or solvent", "equation": "(*N)₂(*NH)SiF + H₂O(g) → (*N)₂SiF(OH)···*NH₂", "notation": "A star marks an atom that is bound to the rest of the solid, a dot a dangling bond, and (g) one molecule or atom in the gas.", "surface": "β-Si₃N₄(0001) with 6.0 NH₂ and 6.0 NH per nm². The slab was stretched by 2% along both directions of its plane, and its held atoms kept their heights. On the reacting Si atom, F took the place of NH₂.", "molecules": ["H₂O, water"], "series": [{"series": "A molecule breaks one of a surface atom's bonds (the proton's relay: none; the surface: β-Si₃N₄(0001) with 6.0 NH₂ and 6.0 NH per nm²; the site: 1; the bond: to *NH (a back bond); the atom's end groups: F; the atom's bonds to the solid: 3; the strain, in %: 2)", "what_changes": "the etchant", "here": "H₂O"}, {"series": "A molecule breaks one of a surface atom's bonds (the etchant: H₂O; the proton's relay: none; the surface: β-Si₃N₄(0001) with 6.0 NH₂ and 6.0 NH per nm²; the site: 1; the bond: to *NH (a back bond); the atom's end groups: F; the atom's bonds to the solid: 3)", "what_changes": "the strain, in %", "here": "2"}], "method": {"slab": "The slab was cut from the bulk crystal, with five atomic planes. Its lowest layers are held at the bulk's places, and their cut bonds are capped with H. Its top was annealed with the learned potential PET-MAD-S 1.6, and r²SCAN+rVV10 then chose among several forms. For this record DFT relaxed all but the 60 held atoms of the slab's 157 (Si₄₅N₆₈H₄₃F), in a periodic cell of 13.42 by 13.42 Å at 120° (1.56 nm²) that is 25 Å high. The cell's sides and the held atoms' places were set beforehand, with our DFT code, another plane-wave PAW code.", "dft": "Plane-wave PAW DFT in VASP 6.6.1, with a cutoff of 500 eV, the Γ point alone, Gaussian smearing of 0.01 eV and a dipole correction. Each gas is one molecule in a box, at the same cutoff. The PAW datasets are VASP's F_GW_new, H_GW, N_GW_new, O_GW_new and Si, whose projectors are applied in real space on slabs. Structures were converged on r²SCAN+rVV10's own forces, to 0.03 eV/Å unless a doubt says otherwise, by our optimiser, in which a learned potential only chooses the next point. Each energy is then a single point from a fresh start, with its total moment held at a whole number. Where a closed shell on a slab had orbitals that polarise easily, or a narrow gap, a start with opposed moments was tried too, and a triplet if that won, if the gap was narrow or, in r²SCAN+rVV10, if one atom had filled and empty levels close together. A molecule with a small gap was tried at other total moments. Other methods began from r²SCAN+rVV10's moments, and on a slab kept an open shell's total. The lowest state is given, and that search can miss a lower one. The values in HSE06-D3(BJ), rev-vdW-DF2 and RPBE are such single points on r²SCAN+rVV10's structures, and not those methods' own minima or saddles. RPBE has no dispersion term, so can put a state that dispersion binds, as it does a large adsorbed molecule, far too high. Short launches in RPBE start each run, seed its spins, and print the charges of r²SCAN+rVV10's orbitals, which they then hold still. Their energies and forces, of which VASP can warn, aren't used. HSE06's exact exchange is on VASP's coarser grid (PRECFOCK = Fast), which by an estimate puts about 1% of such cases off by 0.02 to 0.05 eV, or over 10% of a small value.", "search": "Paths were searched with the potential PET-MAD (PET-MAD-S 1.6, learned from r²SCAN without spin), with D3(BJ) added. From 1 choice of reacting atoms it relaxed 179 poses with the bonds half made, tried to climb from 26 of them to saddles, and drove the bonds from 16 other starts, and found 41 paths, repeats included. 5 of the lowest paths were then tried in DFT. The record gives one that runs downhill from the gas if there is one, and otherwise the lowest, preferring those without side reactions. Each saddle has a negative curvature in DFT, and was followed down on both sides. A lower path, or another reaction altogether, may exist. Any barrier between the gas and the path's start wasn't searched for in DFT. Beside those counts, a second search from 38 new starts, with another learned potential, offered DFT two further paths. The lowest product was also sought by a second search, from new starts.", "clusters": "A value “on a cluster” is the slab's in HSE06-D3(BJ), plus the named method's less HSE06-D3(BJ)'s on H10FN3OSi2, which is cut from each structure around the reacting atoms, with H on its 7 cut bonds. A gas is its own cluster. Those runs are PySCF's, all-electron and scalar-relativistic (X2C), with density fitting and no counterpoise correction. The functionals are in x2c-TZVPPall with added diffuse functions, and the VV10 and rVV10 terms are evaluated on densities that were converged without them. CCSD(T) is on restricted Hartree–Fock orbitals in x2c-TZVPPall, with a frozen core, and without the empty natural orbitals that MP2 and HSE06 hardly fill. MP2 adds those orbitals and the step to x2c-QZVPPall with diffuse functions, without extrapolating. Whatever the cluster leaves out, such as most of a molecule's binding by dispersion, stays the hybrid's. As a test of the cut, the change from r²SCAN+rVV10 to HSE06-D3(BJ) in the barrier differs by 0.01 eV between cluster and slab, or 1% of that value. In six steps of deposition, ωB97M-V's values on a cluster lay a mean 0.07 eV (6%) from its values on the whole slab in our DFT code, mostly binding more, and 0.19 eV (25%) for one adsorption.", "zero_point_terms": "They are harmonic, from the vibrations of 10 atoms at and around the reacting bonds, with all the others held. DFT's are from central differences of 0.03 Å, which soften the turning of an X–H, so that a free H₂'s or HF's reads up to about 200i cm⁻¹. "}, "known_errors": ["Where 17 saddles from the same search were set against experiments, mostly for small molecules on silicon and metals, r²SCAN+rVV10's energy from the gas was off by 0.38 eV on average (70% of their mean size), and too low in 16. Against seven measured activation energies of eliminations from silanes, halodisilanes and germanes in the gas, r²SCAN+rVV10 with zero-point terms was off by 0.18 eV on average (8%), and missed our mark on the changes between like reactions (0.28 eV off, or about 100% of their mean size). On those molecules ωB97M-V (7%) and CCSD(T) (5%) met our marks. The highest step of one atom's removal didn't predict the measured activation energies of eight whole etches of Si and SiO₂, and missed our mark. Three of those, all by halogens or their atoms, had a stage for which no path to a stable product was found, and the other five were off by 0.8 eV on average (about 80%). These checks, and any counts of repeated searches, are from calculations in our DFT code, another code. The quickest 26 of 28 steps that were searched afresh in both codes had the same sort of outcome, though in one a search found only a part of the path. Their r²SCAN+rVV10 barriers and other energies differed by a mean 0.018 eV (under 2%), and by at most 0.05 eV but for two reaction energies (0.13 and 0.28 eV), whose searches probably found different products. The other 2 weren't compared.", "In a random 44 steps with a whole barrier, a harder search from another seed moved that by a mean 0.04 eV (3%), and lowered no highest saddle by over 0.05 eV, but in two it found only a barrier 0.3 or 0.5 eV (5 or 48%) higher. Of eight with a partial or stray path, it lowered one by 1.05 eV (75% of those barriers' mean). Of 11 with no barrier, it gave a saddle in one. ", "Energies are electronic ones, extrapolated to no smearing, with no zero-point, thermal or entropy terms and no spin–orbit coupling. They hold for this slab and coverage, and the slab's size wasn't varied for this case."], "doubts": ["The crystal's own narrow channels run straight through the slab, to its held back."], "reacting_bonds": {"mechanism_searched": "The reacting Si atom gains OH, and its N gains H. The learned potential found no product in which those two stay apart, so they may keep a dative bond (···).", "site_and_mechanism": "directly", "bonds_to_form": ["Si85–O158", "N99–H159"], "bonds_to_break": ["O158–H159"], "bonds_free_to_break_or_stay": ["Si85–N99"]}, "outcome": "One saddle was found on the path.", "values": [{"quantity": "barrier", "definition": "The energy of the saddle less that of the adsorbed complex. The path itself starts 0.07 eV above the latter, and no barrier between those two was calculated.", "eV": {"r²SCAN+rVV10": 1.55, "CCSD(T) on a cluster": 1.78, "HSE06-D3(BJ)": 1.64, "rev-vdW-DF2": 1.51, "RPBE": 2.0, "ωB97M-V on a cluster": 1.71}, "agreement": "The slab's 3 methods with dispersion span 0.13 eV, or 8% of r²SCAN+rVV10's value.", "zero_point_term_to_add_eV": {"r²SCAN+rVV10": -0.06}}, {"quantity": "saddle's energy from the gas", "definition": "The energy of the saddle less that of the reactants apart. It's negative where the saddle lies below the gas's level.", "eV": {"r²SCAN+rVV10": 1.1, "CCSD(T) on a cluster": 1.39, "HSE06-D3(BJ)": 1.23, "rev-vdW-DF2": 1.11, "RPBE": 1.85, "ωB97M-V on a cluster": 1.3}, "agreement": "The slab's 3 methods with dispersion agree on the sign, and span 0.13 eV, or 12% of r²SCAN+rVV10's value. RPBE, without dispersion, has the same sign as r²SCAN+rVV10.", "zero_point_term_to_add_eV": {"r²SCAN+rVV10": 0.01}}, {"quantity": "reverse barrier", "definition": "The energy of the saddle less that of the path's end.", "eV": {"r²SCAN+rVV10": 0.62, "CCSD(T) on a cluster": 0.75, "HSE06-D3(BJ)": 0.62, "rev-vdW-DF2": 0.58, "RPBE": 0.68, "ωB97M-V on a cluster": 0.71}, "agreement": "The slab's 3 methods with dispersion span 0.04 eV, or 6% of r²SCAN+rVV10's value.", "zero_point_term_to_add_eV": {"r²SCAN+rVV10": -0.15}}, {"quantity": "adsorption energy", "definition": "The energy of the adsorbed complex less that of the reactants apart. It's negative where the gas binds, before it reacts. Only places near the reacting sites were searched.", "eV": {"r²SCAN+rVV10": -0.45, "CCSD(T) on a cluster": -0.39, "HSE06-D3(BJ)": -0.41, "rev-vdW-DF2": -0.41, "RPBE": -0.15, "ωB97M-V on a cluster": -0.41}, "agreement": "The slab's 3 methods with dispersion agree on the sign, and span 0.04 eV, or 9% of r²SCAN+rVV10's value. RPBE, without dispersion, has the same sign as r²SCAN+rVV10.", "zero_point_term_to_add_eV": {"r²SCAN+rVV10": 0.07}}, {"quantity": "reaction energy", "definition": "The energy of the path's end less that of the reactants apart. It's negative where the step releases energy. The product is the minimum in which this path ends, and may not be the lowest.", "eV": {"r²SCAN+rVV10": 0.48, "CCSD(T) on a cluster": 0.64, "HSE06-D3(BJ)": 0.61, "rev-vdW-DF2": 0.53, "RPBE": 1.17, "ωB97M-V on a cluster": 0.59}, "agreement": "The slab's 3 methods with dispersion agree on the sign, and span 0.13 eV, or 27% of r²SCAN+rVV10's value. RPBE, without dispersion, has the same sign as r²SCAN+rVV10.", "zero_point_term_to_add_eV": {"r²SCAN+rVV10": 0.15}}], "rate_constants": {"about": "log₁₀ of rates in s⁻¹ over one saddle at one site, by harmonic transition-state theory. Each takes its method's energies, and r²SCAN+rVV10's quantum vibrations of the atoms that the zero-point terms cover, with those under 50 cm⁻¹ raised to that. The spread is that of the methods with dispersion. It isn't the whole error, since tunnelling, other paths, anharmonic motion and the other atoms' entropy are left out. None is given where a barrier is too low for the theory, or from a molecule that the method binds by under 3kT. They haven't been checked against measurements, and aren't rates of growth or etching.", "tables": [{"of": "From the gas over the saddle. It's for a free site and an ideal gas at 1 Torr, and holds while adsorbed molecules mostly desorb again. None is given where they would mostly fill the site.", "rates": [{"celsius": 25, "log10_per_second": {"r²SCAN+rVV10": -16.5, "CCSD(T) on a cluster": -21.4, "HSE06-D3(BJ)": -18.7, "rev-vdW-DF2": -16.6, "RPBE": -29.2, "ωB97M-V on a cluster": -19.9}, "spread_in_decades": 4.9}, {"celsius": 250, "log10_per_second": {"r²SCAN+rVV10": -8.8, "CCSD(T) on a cluster": -11.6, "HSE06-D3(BJ)": -10.1, "rev-vdW-DF2": -8.9, "RPBE": -16.0, "ωB97M-V on a cluster": -10.7}, "spread_in_decades": 2.8}, {"celsius": 600, "log10_per_second": {"r²SCAN+rVV10": -4.6, "CCSD(T) on a cluster": -6.3, "HSE06-D3(BJ)": -5.3, "rev-vdW-DF2": -4.6, "RPBE": -8.9, "ωB97M-V on a cluster": -5.7}, "spread_in_decades": 1.7}]}, {"of": "From the adsorbed complex over the saddle. The molecule can desorb instead, so this doesn't rank gases by how readily they react.", "rates": [{"celsius": 25, "log10_per_second": {"r²SCAN+rVV10": -13.7, "CCSD(T) on a cluster": -17.6, "HSE06-D3(BJ)": -15.2, "rev-vdW-DF2": -13.1, "RPBE": -21.3, "ωB97M-V on a cluster": -16.4}, "spread_in_decades": 4.5}, {"celsius": 250, "log10_per_second": {"r²SCAN+rVV10": -3.2, "CCSD(T) on a cluster": -5.4, "HSE06-D3(BJ)": -4.1, "rev-vdW-DF2": -2.9, "RPBE": null, "ωB97M-V on a cluster": -4.7}, "spread_in_decades": 2.5}, {"celsius": 600, "log10_per_second": {"r²SCAN+rVV10": 2.3, "CCSD(T) on a cluster": 1.0, "HSE06-D3(BJ)": 1.8, "rev-vdW-DF2": 2.5, "RPBE": null, "ωB97M-V on a cluster": 1.4}, "spread_in_decades": 1.5}]}, {"of": "Backwards from the path's end over the saddle.", "rates": [{"celsius": 25, "log10_per_second": {"r²SCAN+rVV10": 4.6, "CCSD(T) on a cluster": 2.4, "HSE06-D3(BJ)": 4.6, "rev-vdW-DF2": 5.3, "RPBE": 3.6, "ωB97M-V on a cluster": 3.1}, "spread_in_decades": 2.9}, {"celsius": 250, "log10_per_second": {"r²SCAN+rVV10": 8.1, "CCSD(T) on a cluster": 6.9, "HSE06-D3(BJ)": 8.1, "rev-vdW-DF2": 8.5, "RPBE": 7.6, "ωB97M-V on a cluster": 7.3}, "spread_in_decades": 1.6}, {"celsius": 600, "log10_per_second": {"r²SCAN+rVV10": 10.0, "CCSD(T) on a cluster": 9.3, "HSE06-D3(BJ)": 10.0, "rev-vdW-DF2": 10.3, "RPBE": 9.7, "ωB97M-V on a cluster": 9.5}, "spread_in_decades": 1.0}]}]}, "notes": ["A separate search over sites and conformers found no product of this equation alone that lies more than 0.05 eV below this path's."], "states": {"about": "All of these are r²SCAN+rVV10's, unless a key names another method. An atom's number is its place in the cell, and a bonded neighbour is any atom within about 1.3 times the sum of the covalent radii, which at a saddle can be a mere contact. Energies count from the surface before the step, with any arriving gas far away. An imaginary wavenumber is from DFT's curvature along a direction that the optimiser's model gave, so its size is roughly a lower limit. Stiff vibrations are the harmonic ones above 1300 cm⁻¹, of the atoms around the reacting bonds alone. A slab's gap and edges are those of the whole thin slab at its k-points, surface states and underside included, so they aren't the material's own. Where a molecule has no bound empty level, its LUMO is a state of its box. The dipole is the whole cell's, and is positive where its positive end is on top. Bader's charges are from VASP's smooth valence density, in basins that critic2 found, and in tests lay up to 0.23 e from those of our DFT code (about 6% of Si's, and 10% of H's). ", "in_order": [{"state": "the surface before the step", "is": "a minimum", "lengths_Å": {"Si85–N99": 1.71}, "stiff_vibrations_per_cm": [3370], "bonded_neighbours_Å": {"Si85": "F157 1.61, N99 1.71, N79 1.72, N94 1.73", "N99": "H132 1.02, Si85 1.71, Si72 1.73"}, "bader_charges_e": {"Si85": 3.14, "N99": -2.0}, "gap_eV": {"r²SCAN+rVV10": 3.93, "HSE06-D3(BJ)": 4.37}, "band_edges_from_the_vacuum_eV": {"r²SCAN+rVV10": {"highest_filled": -4.48, "lowest_empty": -0.55}, "HSE06-D3(BJ)": {"highest_filled": -5.1, "lowest_empty": -0.74}}, "dipole_e_Å": 0.63, "angles_deg": {"Si85–N99–Si72": 128}}, {"state": "the arriving gas", "is": "a molecule of H₂O", "lengths_Å": {"O158–H159": 0.96}, "stiff_vibrations_per_cm": [1629, 3778, 3882], "bonded_neighbours_Å": {"O158": "H159 0.96, H160 0.96", "H159": "O158 0.96"}, "bader_charges_e": {"O158": -1.25, "H159": 0.62}, "homo_lumo_gap_eV": {"r²SCAN+rVV10": 7.19, "HSE06-D3(BJ)": 7.95}}, {"state": "the adsorbed complex", "is": "a minimum off the path, the lowest that was found with the gas whole, which may lie at another site", "energy_eV": -0.45, "lengths_Å": {"O158–H159": 0.97, "H159–F157": 1.98, "O158–H145": 2.24}, "stiff_vibrations_per_cm": [1620, 3347, 3674, 3840], "bonded_neighbours_Å": {"H145": "N139 1.01", "F157": "Si85 1.63", "O158": "H160 0.96, H159 0.97", "H159": "O158 0.97"}, "bader_charges_e": {"H145": 0.48, "F157": -0.87, "O158": -1.26, "H159": 0.65, "sum over the atoms from the gas": 0.0}, "gap_eV": {"r²SCAN+rVV10": 3.88, "HSE06-D3(BJ)": 4.31}, "dipole_e_Å": 0.69}, {"state": "the path's start", "is": "a minimum", "energy_eV": -0.38, "lengths_Å": {"Si85–O158": 4.11, "N99–H159": 3.46, "O158–H159": 0.98, "Si85–N99": 1.71}}, {"state": "the saddle", "is": "a saddle", "energy_eV": 1.1, "lengths_Å": {"Si85–O158": 1.91, "N99–H159": 1.31, "O158–H159": 1.16, "Si85–N99": 1.87}, "angles_deg": {"H159–O158–Si85": 76, "N99–Si85–O158": 74, "O158–H159–N99": 133, "Si85–N99–H159": 75}, "imaginary_wavenumber_per_cm": 977, "stiff_vibrations_per_cm": [1493, 1902, 3204, 3331], "bonded_neighbours_Å": {"Si85": "F157 1.67, N79 1.76, N94 1.77, N99 1.87, O158 1.91", "N99": "H132 1.02, H159 1.31, Si72 1.72, Si85 1.87", "O158": "H160 0.99, H159 1.16, Si85 1.91", "H159": "O158 1.16, N99 1.31"}, "bader_charges_e": {"Si85": 3.14, "N99": -1.92, "O158": -1.41, "H159": 0.58, "sum over the atoms from the gas": -0.17}, "gap_eV": {"r²SCAN+rVV10": 3.97, "HSE06-D3(BJ)": 4.41}, "dipole_e_Å": 0.57}, {"state": "the path's end", "is": "a minimum", "energy_eV": 0.48, "lengths_Å": {"Si85–O158": 1.73, "N99–H159": 1.02, "O158–H159": 1.92, "Si85–N99": 1.96}, "stiff_vibrations_per_cm": [1618, 3121, 3381, 3807], "bonded_neighbours_Å": {"Si85": "F157 1.71, O158 1.73, N94 1.78, N79 1.80, N99 1.96", "N99": "H159 1.02, H132 1.04, Si72 1.76, Si85 1.96", "O158": "H160 0.96, Si85 1.73", "H159": "N99 1.02"}, "bader_charges_e": {"Si85": 3.15, "N99": -1.79, "O158": -1.43, "H159": 0.5, "sum over the atoms from the gas": -0.31}, "gap_eV": {"r²SCAN+rVV10": 3.82, "HSE06-D3(BJ)": 4.27}, "dipole_e_Å": 0.7}]}, "structures": {"about": "Positions in Å of the reacting groups and the atoms that hold them, with the vacuum along +z. The minima and saddles are r²SCAN+rVV10's. The slab is periodic in its plane, so two bonded atoms may be printed a cell apart.", "the path's start": "Si72 -1.20 2.46 11.54; N79 2.01 1.41 11.52; Si85 1.56 2.30 12.92; N94 2.23 3.88 13.11; N99 -0.15 2.49 12.91; H132 -0.41 3.26 13.54; F157 2.02 1.47 14.22; O158 -0.03 -0.03 15.91; H159 -0.84 0.25 15.46; H160 0.68 0.33 15.36", "the saddle": "Si72 -1.22 2.49 11.51; N79 1.99 1.38 11.56; Si85 1.64 2.15 13.11; N94 2.23 3.82 13.14; N99 -0.17 2.57 12.87; H132 -0.49 3.28 13.54; F157 2.81 1.59 14.16; O158 0.65 0.82 14.07; H159 -0.16 1.40 13.47; H160 1.03 -0.04 13.76", "the path's end": "Si72 -1.26 2.49 11.46; N79 1.93 1.37 11.59; Si85 1.64 2.10 13.21; N94 2.24 3.78 13.17; N99 -0.23 2.59 12.87; H132 -0.37 3.50 13.34; F157 3.00 1.34 13.93; O158 0.83 1.48 14.60; H159 -0.70 1.98 13.56; H160 1.47 0.99 15.13"}, "run_times": ["search for the lowest product with the learned potential PET-MAD and D3(BJ), 2 runs (160 atoms): 511 to 886 s each on 16 vCPUs (AMD EPYC).", "search for the step's paths with the learned potential PET-MAD and D3(BJ) (160 atoms): 2,568 s on 16 vCPUs (Intel Xeon).", "starts for a second search with the learned potential PET-MAD and D3(BJ) (160 atoms): 527 s on 8 vCPUs (AMD EPYC).", "searches for saddles and their ends with a learned potential, and not DFT (160 atoms): 34 s on one shared H100.", "single points on a second search's paths with the learned potential PET-MAD and D3(BJ) (160 atoms): 163 s on 4 vCPUs (AMD EPYC).", "first guesses at the step's saddles with the learned potential PET-MAD and D3(BJ) (160 atoms): 836 s on 16 vCPUs (AMD EPYC).", "relaxations with a learned potential, and not DFT (160 atoms): 39 s on one shared H100.", "checks of the proposed structures with the learned potential PET-MAD and D3(BJ) (160 atoms): 29 s on 8 vCPUs (AMD EPYC).", "single points of a molecule or a capped cluster in HSE06-D3(BJ), ωB97M-V, r²SCAN+rVV10, in a triple-zeta basis, in PySCF, 5 runs (3 to 17 atoms): 12 to 84 s each on 8 vCPUs (AMD EPYC).", "CCSD(T) of a molecule or a capped cluster in a triple-zeta basis, with MP2 in a quadruple-zeta one, in PySCF, 2 runs (3 to 14 atoms): 6 to 107 s each on 8 vCPUs (AMD EPYC).", "CCSD(T) of a molecule or a capped cluster in a triple-zeta basis, with MP2 in a quadruple-zeta one, in PySCF, 3 runs (17 atoms): 244 to 270 s each on 16 vCPUs (AMD EPYC, Intel Xeon)."]}